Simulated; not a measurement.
{"formula": "La2Pt6GaB", "space_group": "I4mm", "property": "relaxed structure and formation energy", "method": {"name": "r²SCAN", "program": "our DFT code", "known_error": "On alloys and other crystals with few anions or none in our tests, it missed measured formation enthalpies by 0.05 eV per atom and volumes by 1.5% on average. Its competing phases and elements may have used any of our builds. Put on one zero, their energies agreed within 0.13 meV per atom in nine of ten, but about one magnetic run in fifty ended in another state."}, "notes": ["A learned potential took the relaxation's first steps, and DFT finished it. No distortion of lower symmetry was looked for, except any that an order of spins or orbitals brings, so the crystal may be unstable against one.", "The values with spin–orbit coupling rest on a further run, with no atom moved. All the others leave it out. In our tests on six compounds, our DFT code and VASP differed by 0.01 eV per atom on average in the coupling's effect on the formation energy.", "The hull is built from a list of measured and predicted phases of these elements, in the same method. Most of those were relaxed by a learned potential and then loosely by DFT, which in a few left the potential's cell as it was.", "In our tests the cohesive energies of 22 transition metals missed by 0.4 eV per atom on average, and a compound carries its elements' errors in proportion.", "The states at the Fermi level are averaged over about 0.1 eV.", "A label such as Pt1 counts that element's sites, in the structure's order.", "Our list of phases has no other structure of this formula, so none was compared."], "structure": {"cell": {"a": 5.861, "c": 10.635}, "sites": [["La", "4b", 0, 0.5, 0], ["Pt", "2a", 0, 0, 0.054], ["Pt", "2a", 0, 0, 0.5704], ["Pt", "8c", 0.2366, 0.2366, 0.7498], ["Ga", "2a", 0, 0, 0.3496], ["B", "2a", 0, 0, 0.8529]], "relaxed_in": "r²SCAN", "before_relaxation": {"source": "a calculated one from the Alexandria database", "space_group": "I4mm", "cell": {"a": 5.9, "c": 10.713}, "sites": [["La", "4b", 0, 0.5, 0], ["Pt", "2a", 0, 0, 0.0521], ["Pt", "2a", 0, 0, 0.5708], ["Pt", "8c", 0.2366, 0.2366, 0.7497], ["Ga", "2a", 0, 0, 0.3504], ["B", "2a", 0, 0, 0.852]]}}, "values": {"formation_energy_eV_per_atom": -0.973, "energy_above_hull_meV_per_atom": 37, "cohesive_energy_eV_per_atom": 6.07, "band_gap_eV": 0.0, "states_at_fermi_level_per_eV_per_atom": 0.15, "unenhanced_sommerfeld_coefficient_mJ_per_K2_per_mol_of_atoms": 0.35, "density_g_per_cm3": 13.9, "volume_Å3_per_atom": 18.27, "magnetic_order": "none", "formation_energy_with_spin_orbit_eV_per_atom": -0.932, "band_gap_with_spin_orbit_eV": 0.0, "states_at_fermi_level_with_spin_orbit_per_eV_per_atom": 0.16, "dimensions_of_bonding": 3, "is_polar": true, "nearest_neighbours_Å": {"Pt–B": 2.14, "Pt–Ga": 2.35, "La–Pt": 2.99}, "neighbours": {"La": "12 Pt (2 at 2.99, 2 at 3.02 and 8 at 3.37 Å), 2 B at 3.32 Å and 2 Ga at 3.34 Å", "Pt1": "1 B at 2.14 Å, 4 La at 2.99 Å and 4 Pt at 3.02 Å", "Pt2": "1 Ga at 2.35 Å, 4 Pt at 2.74 Å, 1 B at 3.00 Å and 4 La at 3.02 Å", "Pt3": "1 B at 2.25 Å, 1 Ga at 2.43 Å (B–Pt–Ga 125°), 6 Pt at 2.74 to 3.09 Å and 4 La at 3.37 Å", "Ga": "5 Pt (1 at 2.35 and 4 at 2.43 Å) and 4 La at 3.34 Å [1 more Pt at 3.14 Å]", "B": "5 Pt (1 at 2.14 and 4 at 2.25 Å) and 4 La at 3.32 Å"}, "lowest_mixture_of_other_formulas": [{"formula": "LaPt3B", "space_group": "P4mm", "share_of_atoms": 0.5, "formation_energy_eV_per_atom": -0.98, "structure_is_by_analogy": true}, {"formula": "La3Pt8Ga3", "space_group": "C2/m", "share_of_atoms": 0.35, "formation_energy_eV_per_atom": -1.066, "structure_is_from": "Alexandria"}, {"formula": "LaPt4Ga", "space_group": "Cmmm", "share_of_atoms": 0.15, "formation_energy_eV_per_atom": -0.981, "structure_is_by_analogy": true}], "energy_above_that_mixture_meV_per_atom": 37}, "notes_on_the_results": {"notes": ["The formation energy is relative to double hcp La, fcc Pt, α-Ga and α-rhombohedral B.", "No lower state came from starting with parallel spins.", "Its electrons could fill whole bands, but these overlap the next by at least 1.29 eV."]}, "run_times": {"relaxation_and_ground_state": ["The learned potential PET-MAD, first guess at the structure, which DFT may not use (10 atoms): 13 s on 4 vCPUs (AMD EPYC).", "Our DFT code, r²SCAN single point, 5 runs (10 atoms): from 12 s (200 k-points, spin-polarised, light settings) to 53 s (600 k-points) on 4 vCPUs, summing to 2.3 min.", "Our DFT code, r²SCAN relaxation (10 atoms, 200 k-points, 5 steps): 26 s on 4 vCPUs (AMD EPYC).", "Our DFT code, r²SCAN single point with band energies (10 atoms, 245 k-points, bands at 114 k-points): 13 s on 16 vCPUs (AMD EPYC).", "Our DFT code, r²SCAN single point with density of states (10 atoms, 5×5×5 k-mesh, 10×10×10 k-mesh for the density of states): 20 s on 4 vCPUs (AMD EPYC).", "Our DFT code, r²SCAN+SOC single point with density of states (10 atoms, 5×5×5 k-mesh, 10×10×10 k-mesh for the density of states): 26 s on 16 vCPUs (AMD EPYC).", "Together these used 24 vCPU-minutes."]}}